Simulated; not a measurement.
{"material": "amorphous SiO₂/largely crystalline HfO₂ with an oxide layer of 75% In and 25% La", "family": "dipole layers between amorphous silica and largely crystalline hafnia", "design": {"dopant": "La", "codopant": "In", "share": 75}, "added_cations_1e14_per_cm2": {"In": 5.44, "La": 1.81}, "method": "Learned potentials made this structure. NEP89 quenched the two films, and PET-MAD relaxed them, and then, with every mass set to 25 u, melted the middle of the stack at 5000 K, held it at 3200 K for 4.5 ps, cooled it to 1400 K in 9 ps and then to 100 K, and relaxed it. r²SCAN at 500 eV (PAW, Γ point, dipole correction) then relaxed it for up to 12 steps, towards 0.12 eV/Å. Atoms tagged 0 stayed where the potentials put them, and those tagged 2 moved as one body. The undoped stacks' and crystalline oxides' values were calculated beforehand in the DFT code, with the same PAW files. A threshold shift is the vacuum step of a blank, which is the same stack with a layer of HfO₂, less this stack's.", "check_against_measurements": "This method missed its check: for six elements, differences between mean shifts were 0.32 V off, where 0.25 was allowed and predicting no change gives 0.44. That supports a large change's direction, and not its size. The other quantities are unchecked. No measured shift was compared for In.", "limits": "There is no silicon channel, gate metal or fixed charge, and the layer was put at the interface by hand. The potentials have no explicit long-range electrostatics. PET-MAD's energies favour large dipoles more than r²SCAN's do, so it probably exaggerates differences between layers. The slab's free faces can set its gap. The melt's height is fixed by an assumed volume for each oxide, which the added thickness mostly repeats.", "note": "This is one small glass. Its step scatters from glass to glass by 0.6 to 1.2 V, depending on the layer, so only the mean of many is a prediction. A state's shares are as the DFT code divides it among the atoms, and another division would give other shares.", "zero_of_the_shifts": "The blank only adds HfO₂ to HfO₂, which should shift nothing, yet its vacuum step lies 0.26 ± 0.05 V from that of the stack with no layer, for an unknown cause. So the zero of these shifts is unsure by about that much, and those from the blank were mostly more negative than the measured ones. This layer's mean shift is negative from the blank and positive from the stack with no layer, so the calculation doesn't show which way it moves a threshold.", "threshold_shift_of_all_cells_V": {"mean": -0.252, "standard_error": 0.069, "cells": 127, "mean_from_the_stack_with_no_layer": 0.016}, "r2SCAN": {"vacuum_step_hafnia_less_silica_eV": -1.336, "slab_gap_eV": 3.165, "highest_filled_state_shares": {"O": 0.95, "Si": 0.0, "Hf": 0.04, "In": 0.01, "La": 0.01}, "lowest_empty_state_shares": {"O": 0.49, "Si": 0.0, "Hf": 0.18, "In": 0.33, "La": 0.0}, "threshold_shift_V": 0.046, "largest_force_left_eV_per_angstrom": 0.096, "dopants": {"In": {"effective_coordination_number": 4.51, "oxygen_bond_angstrom": 2.12, "share_of_its_oxygens_on_Si": 0.36, "share_of_its_oxygens_on_Hf": 0.64}, "La": {"effective_coordination_number": 4.2, "oxygen_bond_angstrom": 2.35, "share_of_its_oxygens_on_Si": 0.27, "share_of_its_oxygens_on_Hf": 0.64}}, "Si_O_Si_bridges": 43, "oxygens_on_one_Si": 10, "O_O_bonds": 0}, "structure_from_the_learned_potentials": {"cell_angstrom": [10.5, 10.5, 29.0], "elements": "O Si O Si O O O Si Si Si Si O O O O O O O Si O O O O O O O O Si Si O O O Si Si Si Si O O O O O Si O Si Si O O Si O O O Si Si Si O O Si O O O O O O O O O O Si Si O O Si O O O Hf Hf O O O O Hf Hf O O Hf O O O Hf Hf O Hf O O O O O O Hf Hf Hf O Hf Hf O O O O O O O O O Hf Hf Hf O O O O Hf Hf O O O Hf O O Hf O Hf Hf O Hf O O O O Hf O O O O O O In In O O O O In In O O O In La O O O In La", "tags": "00011100100010000111001100100010110000110000111000011111110011111011111012211122112222122111112111222211121111111112222122222211112121212212222211111111111111111111", "positions_angstrom": [[5.39, 8.342, 5.752], [2.246, 3.444, 5.836], [2.34, 6.485, 7.82], [3.564, 8.748, 10.828], [9.138, 5.173, 10.639], [0.128, 8.521, 12.136], [1.194, 2.421, 5.118], [0.856, 8.887, 6.334], [7.81, 4.467, 10.0], [4.861, 2.137, 6.45], [2.404, 6.354, 6.191], [0.125, 1.775, 7.444], [9.593, 9.87, 10.273], [1.341, 10.381, 5.897], [5.27, 7.155, 8.068], [6.27, 3.005, 6.462], [5.158, 4.375, 8.311], [3.29, 3.793, 10.036], [2.174, 0.914, 10.879], [6.319, 6.757, 12.745], [3.773, 2.955, 5.544], [7.704, 4.504, 8.346], [6.409, 1.357, 12.363], [2.842, 3.913, 12.839], [3.962, 6.274, 5.822], [1.108, 8.76, 7.932], [2.497, 7.744, 10.119], [6.443, 4.4, 7.315], [5.823, 9.786, 6.366], [7.312, 9.922, 5.777], [7.216, 0.451, 10.02], [1.628, 7.661, 5.596], [5.689, 5.462, 11.982], [6.762, 1.75, 10.832], [0.986, 2.712, 8.424], [5.941, 8.342, 8.923], [6.418, 5.698, 6.323], [5.719, 9.681, 7.994], [3.029, 10.182, 10.3], [0.862, 0.55, 11.806], [4.353, 1.982, 8.002], [0.433, 1.247, 5.94], [5.031, 0.62, 5.892], [8.786, 10.09, 6.33], [3.405, 8.428, 14.052], [5.058, 8.47, 10.281], [7.027, 8.765, 14.398], [1.553, 7.498, 8.834], [9.752, 8.802, 6.067], [9.444, 0.815, 5.478], [1.853, 4.984, 5.501], [2.894, 4.632, 11.4], [0.142, 5.224, 10.028], [6.254, 7.374, 14.241], [8.997, 0.173, 12.747], [3.085, 1.559, 12.054], [10.083, 9.98, 11.822], [5.414, 2.44, 10.261], [0.121, 3.906, 9.071], [8.699, 10.322, 7.945], [7.509, 8.402, 9.335], [5.934, 4.177, 12.952], [6.547, 5.274, 10.613], [0.249, 6.652, 9.292], [1.622, 1.788, 9.62], [2.088, 3.343, 7.435], [1.36, 5.16, 11.116], [8.258, 9.874, 9.408], [4.49, 3.153, 9.142], [7.872, 2.957, 10.66], [1.174, 0.465, 15.932], [5.295, 6.881, 6.466], [5.403, 4.201, 16.246], [7.695, 0.537, 23.878], [7.367, 9.287, 22.064], [2.015, 6.446, 18.652], [1.54, 8.888, 16.263], [2.86, 9.901, 17.793], [10.136, 0.542, 23.827], [4.838, 9.293, 21.868], [9.582, 5.602, 13.849], [1.58, 2.229, 19.358], [1.004, 4.037, 22.353], [2.444, 4.036, 23.879], [4.885, 7.542, 23.826], [8.84, 5.787, 23.453], [6.842, 9.339, 17.753], [7.695, 4.037, 23.882], [2.117, 2.287, 22.065], [10.293, 9.287, 19.678], [6.489, 2.626, 16.639], [1.024, 0.376, 20.217], [5.208, 2.141, 19.596], [6.244, 1.715, 14.885], [2.445, 0.536, 23.879], [3.3, 9.671, 15.085], [8.685, 0.276, 15.881], [8.722, 7.908, 19.404], [7.367, 2.288, 22.066], [3.589, 5.786, 23.454], [3.59, 9.286, 23.453], [6.254, 4.038, 22.354], [8.415, 3.076, 16.129], [5.014, 6.022, 19.726], [10.002, 1.624, 16.275], [2.117, 9.287, 22.065], [7.119, 2.286, 18.614], [6.188, 7.598, 20.32], [5.98, 6.461, 18.01], [8.701, 0.098, 19.874], [10.292, 8.3, 15.392], [3.67, 5.264, 18.343], [10.426, 2.538, 14.455], [3.402, 2.033, 14.795], [8.728, 2.264, 19.789], [1.004, 0.537, 22.354], [8.841, 2.288, 23.455], [10.136, 4.042, 23.823], [10.09, 2.294, 21.869], [0.18, 9.077, 17.784], [7.695, 7.537, 23.878], [1.005, 7.537, 22.351], [8.84, 9.287, 23.454], [2.444, 7.536, 23.877], [10.089, 9.296, 21.867], [10.088, 5.796, 21.868], [7.127, 9.27, 19.608], [3.634, 8.71, 12.463], [6.038, 0.443, 20.266], [3.169, 1.028, 16.563], [2.117, 5.786, 22.064], [4.805, 6.017, 16.594], [6.254, 7.537, 22.353], [3.401, 1.264, 19.815], [6.254, 0.536, 22.352], [2.15, 2.429, 17.508], [7.367, 5.786, 22.067], [10.136, 7.542, 23.824], [0.912, 7.615, 20.201], [3.59, 2.286, 23.455], [4.839, 2.293, 21.87], [4.885, 4.041, 23.826], [4.886, 0.539, 23.825], [4.838, 5.796, 21.869], [2.06, 7.617, 14.35], [0.191, 5.954, 18.132], [4.785, 2.426, 13.301], [0.138, 7.256, 13.655], [4.123, 5.715, 11.58], [4.86, 1.712, 17.578], [4.627, 7.437, 14.645], [3.518, 7.518, 19.745], [3.328, 9.61, 19.858], [7.497, 0.242, 14.08], [8.619, 4.147, 20.063], [5.629, 4.065, 20.166], [1.258, 3.964, 20.201], [9.519, 5.918, 19.79], [8.408, 3.923, 13.946], [10.144, 2.047, 18.398], [6.728, 6.426, 15.454], [2.658, 7.221, 16.956], [1.722, 2.239, 13.585], [8.416, 8.161, 16.658]]}, "structure_after_r2SCAN": {"cell_angstrom": [10.5, 10.5, 29.0], "elements": "O Si O Si O O O Si Si Si Si O O O O O O O Si O O O O O O O O Si Si O O O Si Si Si Si O O O O O Si O Si Si O O Si O O O Si Si Si O O Si O O O O O O O O O O Si Si O O Si O O O Hf Hf O O O O Hf Hf O O Hf O O O Hf Hf O Hf O O O O O O Hf Hf Hf O Hf Hf O O O O O O O O O Hf Hf Hf O O O O Hf Hf O O O Hf O O Hf O Hf Hf O Hf O O O O Hf O O O O O O In In O O O O In In O O O In La O O O In La", "tags": "00011100100010000111001100100010110000110000111000011111110011111011111012211122112222122111112111222211121111111112222122222211112121212212222211111111111111111111", "positions_angstrom": [[5.39, 8.342, 5.752], [2.246, 3.444, 5.836], [2.34, 6.485, 7.82], [3.53, 8.728, 10.794], [9.097, 5.226, 10.576], [0.301, 8.663, 12.102], [1.194, 2.421, 5.118], [0.856, 8.887, 6.334], [7.782, 4.482, 9.99], [4.861, 2.137, 6.45], [2.404, 6.354, 6.191], [0.125, 1.775, 7.444], [9.586, 9.914, 10.272], [1.341, 10.381, 5.897], [5.27, 7.155, 8.068], [6.27, 3.005, 6.462], [5.158, 4.375, 8.311], [3.244, 3.787, 9.988], [2.178, 0.912, 10.832], [6.205, 6.732, 12.653], [3.773, 2.955, 5.544], [7.704, 4.504, 8.346], [6.431, 1.401, 12.35], [2.7, 3.873, 12.756], [3.962, 6.274, 5.822], [1.108, 8.76, 7.932], [2.49, 7.683, 10.121], [6.443, 4.4, 7.315], [5.823, 9.786, 6.366], [7.312, 9.922, 5.777], [7.207, 0.489, 9.989], [1.628, 7.661, 5.596], [5.595, 5.425, 11.918], [6.76, 1.779, 10.819], [0.986, 2.712, 8.424], [5.941, 8.342, 8.923], [6.418, 5.698, 6.323], [5.719, 9.681, 7.994], [2.918, 10.121, 10.244], [0.826, 0.702, 11.79], [4.353, 1.982, 8.002], [0.433, 1.247, 5.94], [5.031, 0.62, 5.892], [8.786, 10.09, 6.33], [3.277, 8.358, 13.962], [5.034, 8.493, 10.259], [6.863, 8.725, 14.282], [1.553, 7.498, 8.834], [9.752, 8.802, 6.067], [9.444, 0.815, 5.478], [1.853, 4.984, 5.501], [2.815, 4.622, 11.342], [0.098, 5.252, 9.975], [6.124, 7.319, 14.154], [8.967, 0.155, 12.744], [3.143, 1.529, 11.95], [10.09, 10.051, 11.812], [5.414, 2.47, 10.248], [0.121, 3.906, 9.071], [8.699, 10.322, 7.945], [7.503, 8.42, 9.352], [5.8, 4.13, 12.872], [6.492, 5.257, 10.574], [0.215, 6.674, 9.233], [1.628, 1.781, 9.583], [2.088, 3.343, 7.435], [1.308, 5.206, 11.062], [8.25, 9.896, 9.411], [4.476, 3.158, 9.132], [7.878, 2.985, 10.671], [0.935, 0.325, 15.648], [5.295, 6.881, 6.466], [5.122, 4.135, 15.949], [7.281, 0.441, 23.633], [6.953, 9.191, 21.82], [1.644, 6.322, 18.41], [1.278, 8.792, 16.046], [2.596, 9.794, 17.616], [9.722, 0.446, 23.582], [4.424, 9.197, 21.624], [9.49, 5.539, 13.512], [1.199, 2.151, 19.129], [0.591, 3.941, 22.109], [2.03, 3.94, 23.635], [4.472, 7.445, 23.582], [8.427, 5.691, 23.209], [6.55, 9.225, 17.472], [7.281, 3.941, 23.638], [1.704, 2.191, 21.821], [9.919, 9.19, 19.448], [6.217, 2.587, 16.465], [0.656, 0.276, 19.984], [4.831, 2.064, 19.372], [5.957, 1.508, 14.84], [2.031, 0.44, 23.635], [3.122, 9.586, 14.992], [8.57, 0.239, 15.77], [8.353, 7.821, 19.128], [6.953, 2.192, 21.822], [3.176, 5.69, 23.21], [3.176, 9.189, 23.209], [5.841, 3.942, 22.11], [8.156, 2.996, 15.956], [4.631, 5.923, 19.494], [9.867, 1.616, 16.139], [1.703, 9.191, 21.82], [6.751, 2.186, 18.433], [5.779, 7.523, 20.074], [5.636, 6.32, 17.805], [8.323, -0.011, 19.639], [10.084, 8.157, 15.149], [3.316, 5.135, 18.095], [10.285, 2.572, 14.357], [3.188, 1.947, 14.66], [8.344, 2.164, 19.617], [0.59, 0.441, 22.11], [8.427, 2.191, 23.21], [9.722, 3.946, 23.579], [9.676, 2.198, 21.625], [-0.06, 8.966, 17.586], [7.282, 7.441, 23.634], [0.591, 7.441, 22.107], [8.426, 9.191, 23.209], [2.031, 7.439, 23.633], [9.675, 9.2, 21.623], [9.675, 5.7, 21.624], [6.749, 9.169, 19.328], [3.611, 8.7, 12.414], [5.62, 0.322, 20.01], [2.887, 0.914, 16.375], [1.703, 5.69, 21.82], [4.474, 5.914, 16.382], [5.841, 7.441, 22.109], [3.005, 1.218, 19.548], [5.84, 0.44, 22.108], [1.625, 2.255, 17.218], [6.954, 5.69, 21.823], [9.722, 7.446, 23.58], [0.482, 7.47, 19.97], [3.176, 2.19, 23.211], [4.426, 2.197, 21.626], [4.471, 3.945, 23.582], [4.472, 0.442, 23.581], [4.425, 5.7, 21.625], [1.948, 7.503, 14.176], [-0.199, 5.902, 17.818], [4.672, 2.372, 13.252], [0.05, 7.18, 13.396], [4.036, 5.701, 11.532], [4.483, 1.769, 17.373], [4.491, 7.362, 14.568], [3.1, 7.384, 19.536], [2.985, 9.509, 19.654], [7.39, 0.193, 14.019], [8.258, 4.058, 19.837], [5.266, 3.978, 19.951], [0.892, 3.923, 19.934], [9.188, 5.81, 19.522], [8.29, 3.893, 13.8], [9.771, 1.962, 18.262], [6.628, 6.349, 15.323], [2.352, 7.108, 16.757], [1.556, 2.199, 13.437], [8.236, 8.012, 16.486]]}, "run_times": ["melt and quench of 2 cells with the learned potential PET-MAD, 64 runs (164 atoms): 2,007 to 5,425 s each on 4 vCPUs (AMD EPYC, Intel Xeon).", "r²SCAN relaxation, 127 runs (164 atoms): 134 to 1,088 s each on 16 vCPUs (AMD EPYC, Intel Xeon).", "HSE06 single point, 4 runs (164 atoms): 428 to 749 s each on 16 vCPUs (AMD EPYC)."]}